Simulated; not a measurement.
{"formula": "BiNiO3", "space_group": "R-3", "property": "band gap", "method": {"name": "HSE06, without phonons or spin–orbit coupling", "program": "dft", "known_error": "In our tests HSE06 left no gap in two magnets that are measured to have one of about 1 eV or more."}, "notes": ["The calculation keeps the crystal's symmetry, so it could miss a gap that needs orbitals or charges to order, or atoms to pair.", "The remaining notes are on the crystal's structure and ground state.", "r²SCAN+U can choose the wrong magnetic order, or give one to a crystal that really has none."], "caution": "The crystal's structure or ground state is in some doubt; see the notes after the results.", "values": {"band_gap_eV": 0.0, "sizes_of_the_largest_moments_within_atomic_spheres_μB": {"Ni": 1.67, "O": 0.19}}, "measured": ["Measured on BiNiO3 (triclinic distorted perovskite, P-1): band gap 1.1 eV (powder, soft X-ray emission and absorption).", "Measured on NiBiO3 (P-1): ordered moment 1.76 μB (for Ni, 5 K, neutron powder diffraction)."], "structure": {"cell": {"a": 5.495, "c": 14.406}, "sites": [["Bi", "6c", 0, 0, 0.1351], ["Ni", "6c", 0, 0, 0.3473], ["O", "18f", 0.0235, 0.3037, 0.2541]], "relaxed_in": "r²SCAN+U (U = 2.4 eV on Ni)", "starting_structure": "a calculated one from the Open Quantum Materials Database"}, "ground_state": {"method": "r²SCAN+U", "program": "dft", "energy_above_hull_meV_per_atom": 143, "band_gap_eV": 0.0, "band_gap_with_spin_orbit_eV": 0.0, "magnetic_order": "ferromagnetic", "kind_of_order_is_decided_in_this_method": false}, "notes_on_the_results": {"notes": ["It isn't counted as a half-metal in HSE06: the minority spin has a gap of 3.11 eV, but the Fermi level lies at or beyond its lower edge.", "The remaining notes are on the crystal's structure and ground state.", "Another structure of this formula, one from the Materials Project in space group P2_1/m, lies 110 meV per atom below the crystal.", "The magnetic order is undecided, since the lowest states are too close to rank with confidence.", "The crystal comes out as a metal with its U, which suits insulators: a U favours moments, and an order of charges or orbitals that would open a gap can be missed."]}, "run_times": {"this_property": ["HSE06 single point with band energies, 2 runs (10 atoms, 5×5×5 k-mesh, bands at 8 k-points, spin-polarised): 71 to 86 s each on 16 vCPUs (AMD EPYC).", "PBEsol+U single point, 2 runs (10 atoms, 25 k-points, spin-polarised): 5 to 6 s each on 4 vCPUs (AMD EPYC).", "PBEsol+U search for the lowest filling of the orbitals (10 atoms, 25 k-points, spin-polarised, light settings): 9 s on 4 vCPUs (AMD EPYC).", "Together these used 43 vCPU-minutes."]}}